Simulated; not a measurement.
{"formula": "Mg4Ru5P2", "space_group": "Pbam", "property": "plasma frequency and Fermi velocity", "method": {"name": "r²SCAN", "program": "The DFT code and BoltzTraP2 26.3.1", "known_error": "In our tests on 28 metals, its plasma frequencies missed the measured ones by 13% in the median and were mostly too high, most of all in the magnets Fe and FeSn, at 1.7 and 2.6 times the measured."}, "notes": ["BoltzTraP2 interpolated the bands from 1968 irreducible k-points. The sums over the Fermi surface are at 300 K, without spin–orbit coupling. The plasma frequency is Drude's, unscreened. All electrons are taken to have one mean free path λ, which isn't calculated. Correlations that make electrons heavier are left out."], "values": {"plasma_frequency_eV": 3.63, "rms_fermi_velocity_1e5_m_per_s": 3.94, "resistivity_times_mean_free_path_1e-16_ohm_m2": 16.2, "lowest_plasma_frequency_eV": 2.26, "highest_plasma_frequency_eV": 4.56, "resistivity_times_mean_free_path_along_best_axis_1e-16_ohm_m2": 10.5, "resistivity_times_mean_free_path_along_worst_axis_1e-16_ohm_m2": 35.6}, "structure": {"cell": {"a": 8.893, "b": 11.937, "c": 3.086}, "sites": [["Mg", "4g", 0.0148, 0.3696, 0], ["Mg", "4g", 0.1446, 0.1538, 0], ["Ru", "2b", 0, 0, 0.5], ["Ru", "4h", 0.1584, 0.7828, 0.5], ["Ru", "4h", 0.1804, 0.513, 0.5], ["P", "4g", 0.1763, 0.9211, 0]], "relaxed_in": "r²SCAN", "starting_structure": "a calculated one from the Alexandria database"}, "ground_state": {"method": "r²SCAN", "program": "dft", "energy_above_hull_meV_per_atom": 31, "magnetic_order": "none"}, "notes_on_the_results": {"notes": ["The plasma frequency is 4.56 eV along c, 3.70 along a and 2.26 along b, with a root mean square of 3.63. On their own k-mesh, these sums have 0.48 states per eV and atom at the Fermi level.", "The resistivity times λ is 10.5 × 10⁻¹⁶ Ω m² along c, 16.0 along a and 35.6 along b, with a harmonic mean of 16.2."]}, "run_times": {"this_property": ["r²SCAN single point with band energies, 11 runs (22 atoms, 162 k-points): from 15 s (bands at 50 k-points) to 53 s (bands at 656 k-points) on 16 vCPUs, summing to 7.4 min.", "BoltzTraP2, band interpolation and Boltzmann transport, 5 runs (22 atoms): from 4 s (12 bands, 50 irreducible k-points) to 33 s (13 bands, 1,968 irreducible k-points) on 4 vCPUs (AMD EPYC), summing to 58 s.", "Together these used 2.0 vCPU-hours."]}}